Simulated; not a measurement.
{"conductor": "Rh (fcc)", "boundary": "Σ5 (310)[001] symmetric tilt boundary", "disorientation_deg": 36.9, "guest": "Sn", "series": ["The resistance that guests add to the Σ5 (310)[001] symmetric tilt boundary of Rh (fcc)", "The resistance that Sn adds to conductors' grain boundaries"], "method": "Landauer transmission at zero bias between two semi-infinite perfect crystals, from plane-wave PAW DFT in our DFT code, in r²SCAN, PBEsol and LAK (the meta-GGA of Lebeda, Aschebrock and Kümmel), all on one structure. The junction's potential comes from a slab of 80 atoms, with about 15 Å or more of each crystal, k-points that span 38 Å or more, a Gaussian smearing of 0.1 eV and no search for lower electronic states. Each crystal's potential comes from a bulk run of its own. The plane waves fade out smoothly around 450 eV in r²SCAN, 360 eV in PBEsol and 570 eV in LAK. The conductance per area, G, is averaged over the electrons' energies at 300 K, with the atoms at rest, and is summed over 761 inequivalent k-points in r²SCAN, which the program refined. With G₁ and G₂ the perfect crystals' ballistic conductances, the specific resistance is 1/G − (1/G₁ + 1/G₂)/2, a formula that takes the arriving electrons' directions to be randomised. 1 fΩ m² is 10⁻¹⁵ Ω m². Those sizes and methods are of the cell with 4.38 guests per nm². The clean boundary has the same cutoffs, in its own repeat.", "structure_found_by": "The clean boundary is flat, ordered and at 0 K. 3,467 trials on interatomic potentials, ranked by the learned potential PET-MAD, proposed its forms. r²SCAN relaxed the best in a periodic bicrystal, whose boundaries are about 12 Å apart, and this is the lowest that ended soundly, or the simplest that ties with it. It was then set between two perfect crystals at r²SCAN's lattice, which were held at the offset of that bicrystal's grains, and r²SCAN relaxed the 18 Å between them again, in a slab with about 7 Å or more of each. At 1.09 guests per nm², a learned potential proposed the guest's sites, r²SCAN relaxed 6 of them, and the lowest sound one was taken. Each denser cell starts from that site in a smaller repeat, with no new search, so it needn't be the lowest form at its coverage, and whether it would form wasn't calculated. Every cell was relaxed as a bicrystal with guests at one of its two boundaries, whose grains could part and slide, and then between perfect crystals as the clean one was. The guests are an ordered array, and not a random one. The dilute guest had no moment over 0.1 μB, so no cell has spin.", "tests": "On 15 ordered grain boundaries in 11 conductors, 25 Å of each crystal in the slab changed the resistance by at most 0.5%. Relaxing a region about 10 Å thicker around each of those boundaries changed its resistance by at most 2%. As a second code, SIESTA with TBtrans repeated 200 of our smaller ordered boundaries in PBEsol, on the same structures and by the same formula. Of those, 95 had a guest, and 183 were drawn at random. It gave no result on 2 more. Our DFT code's whole resistance differed from SIESTA's by a median 1.3%, and by at most 20%. In seven null tests, in which the guest was the host's own atom in a shaken supercell, the resistance came within 1.5% of the clean boundary's, and our margin for a real change is twice that. Without the refined run, what the guests add in the main method moved by a median 0.2% of the clean boundary's resistance, and by at most 3%, in 51 cells of 19 cases. A null test at copper's coherent twin was then 3.6% off, so without that run the margin is 7% at a boundary that reflects under a tenth.", "lab_check": "We found no usable measurement of what a known amount of an impurity adds to a boundary's resistance. On elemental metals' clean boundaries this method missed its lab check, as in earlier studies, since real polycrystals resisted up to several times as much.", "the_dilute_site": {"about": "In r²SCAN, PBEsol and RPBE, on r²SCAN's structures, scaled to each method's lattice, at a fixed length and at 0 K. A negative energy favours the boundary over the guest's lowest site in the bulk. In 20 tests, twice the area moved such an energy by about 0.04 eV on average (3 to 6% of the mean size), and by 0.2 eV at most. The lab check above isn't of these energies.", "sort": "in place of Rh", "distance_from_the_boundary's_plane_A": 0.82, "segregation_energy_eV": {"r²SCAN": -0.52, "PBEsol": -0.64, "RPBE": -0.53}}, "by_coverage": [{"guests_per_nm2": 1.09, "guests'_spacing_along_their_rows_and_between_those_A": [9.7, 9.5], "doubts": ["Some of these results are doubtful; see the notes after them."], "results": {"r²SCAN": {"specific_resistance_fOhm_m2": 0.529, "conductance_per_fOhm_m2": 1.05, "perfect_crystal's_ballistic_conductance_per_fOhm_m2": 2.37, "percent_of_channels_reflected": 55.6, "program's_estimate_of_the_k_sum's_error_in_the_conductance_percent": 0.9}, "PBEsol": {"specific_resistance_fOhm_m2": 0.541, "conductance_per_fOhm_m2": 1.035, "perfect_crystal's_ballistic_conductance_per_fOhm_m2": 2.35, "percent_of_channels_reflected": 56.0, "program's_estimate_of_the_k_sum's_error_in_the_conductance_percent": 0.9}, "LAK": {"specific_resistance_fOhm_m2": 0.516, "conductance_per_fOhm_m2": 1.069, "perfect_crystal's_ballistic_conductance_per_fOhm_m2": 2.38, "percent_of_channels_reflected": 55.1, "program's_estimate_of_the_k_sum's_error_in_the_conductance_percent": 0.9}}, "clean_boundary's_specific_resistance_fOhm_m2": {"r²SCAN": 0.525, "PBEsol": 0.543, "LAK": 0.502}, "added_resistance_fOhm_m2": {"r²SCAN": 0.005, "PBEsol": -0.002, "LAK": 0.013}, "added_as_percent_of_the_clean": {"r²SCAN": 1, "PBEsol": 0, "LAK": 3}, "agreement": "The change is within our margin of 3% in every method.", "in_r²SCAN": {"guest's_neighbours_within_1.25_times_its_shortest_bonds_A": {"Rh": [2.72, 2.72, 2.76, 2.76, 2.87, 2.87, 2.91, 2.94, 2.94, 3.02, 3.13, 3.26, 3.26, 3.28]}, "widening_over_the_clean_boundary_A": 0.05, "grains'_slide_from_the_start_A": 0.24, "largest_change_in_a_distance_under_3.5_A_from_the_start_A": 0.21, "guest's_Bader_charge_e": 0.84}, "notes_on_the_results": {"doubts": ["In r²SCAN and PBEsol and LAK this cell or the clean one lacks the second, refined self-consistent run, so their difference is less sure.", "In the transmission's longer slab r²SCAN leaves a force of 0.12 eV/Å on a relaxed atom."]}}, {"guests_per_nm2": 4.38, "guests'_spacing_along_their_rows_and_between_those_A": [3.8, 6.0], "doubts": ["Some of these results are doubtful; see the notes after them."], "results": {"r²SCAN": {"specific_resistance_fOhm_m2": 0.632, "conductance_per_fOhm_m2": 0.9477, "perfect_crystal's_ballistic_conductance_per_fOhm_m2": 2.37, "percent_of_channels_reflected": 59.9, "program's_estimate_of_the_k_sum's_error_in_the_conductance_percent": 0.8}, "PBEsol": {"specific_resistance_fOhm_m2": 0.638, "conductance_per_fOhm_m2": 0.9397, "perfect_crystal's_ballistic_conductance_per_fOhm_m2": 2.35, "percent_of_channels_reflected": 60.0, "program's_estimate_of_the_k_sum's_error_in_the_conductance_percent": 0.8}, "LAK": {"specific_resistance_fOhm_m2": 0.624, "conductance_per_fOhm_m2": 0.9575, "perfect_crystal's_ballistic_conductance_per_fOhm_m2": 2.38, "percent_of_channels_reflected": 59.8, "program's_estimate_of_the_k_sum's_error_in_the_conductance_percent": 0.8}}, "clean_boundary's_specific_resistance_fOhm_m2": {"r²SCAN": 0.525, "PBEsol": 0.543, "LAK": 0.502}, "added_resistance_fOhm_m2": {"r²SCAN": 0.108, "PBEsol": 0.095, "LAK": 0.122}, "added_as_percent_of_the_clean": {"r²SCAN": 21, "PBEsol": 17, "LAK": 24}, "agreement": "All 3 methods with a value have it raise the resistance, by 17% to 24%.", "in_r²SCAN": {"guest's_neighbours_within_1.25_times_its_shortest_bonds_A": {"Rh": [2.7, 2.7, 2.83, 2.83, 2.84, 2.84, 3.06, 3.08, 3.12, 3.12, 3.14, 3.14, 3.16, 3.17]}, "widening_over_the_clean_boundary_A": 0.18, "grains'_slide_from_the_start_A": 0.58, "largest_change_in_a_distance_under_3.5_A_from_the_start_A": 0.38, "guest's_Bader_charge_e": 0.82}, "notes_on_the_results": {"doubts": ["From its start at the searched site the grains slid by 0.6 Å, and neighbours' distances changed by up to 0.4 Å. So the boundary has changed its form, and the added resistance includes that.", "In r²SCAN and PBEsol and LAK this cell or the clean one lacks the second, refined self-consistent run, so their difference is less sure.", "In the transmission's longer slab r²SCAN leaves a force of 0.13 eV/Å on a relaxed atom."]}}], "the_boundary": {"about": "In r²SCAN, for the clean boundary in the periodic bicrystal. A bond joins atoms within 3.24 Å. An atom is disturbed if its neighbours lie, as a root mean square, over a tenth of the shortest bond from their places in either grain.", "lattice_constants_A": [3.801, 3.801, 3.801], "energy_J_m2": 1.458, "excess_volume_A3_per_A2": 0.35, "repeat's_area_A2": 22.8, "the_boundary's_plane_is": "a glide plane", "disturbed_atoms_per_nm2": 35.0, "net_bonds_missing_per_nm2": 26.3, "shortest_distances_A": {"bicrystal": {"Rh–Rh": 2.45}, "bulk": {"Rh–Rh": 2.69}}}, "structure_at_4.38_guests_per_nm2": {"guest's_place_among_the_atoms_between_counted_from_0": 13, "repeat_in_the_plane_A": [[3.8006, 0.0, 0.0], [0.0, 6.0093, 0.0]], "lower_crystal": {"fills_the_heights_below_A": 2.568, "vectors_A": [[-3.8006, 0.0, 0.0], [0.0, -6.0093, 0.0], [1.9003, -1.8028, 0.6009]], "atoms_A": [["Rh", -0.002, 4.525, 5.873]]}, "atoms_between_A": [["Rh", 1.899, 1.517, 2.876], ["Rh", -0.002, 5.721, 3.473], ["Rh", 1.899, 3.923, 4.073], ["Rh", -0.002, 2.113, 4.667], ["Rh", 1.899, 0.323, 5.279], ["Rh", -0.002, 4.512, 5.865], ["Rh", 1.899, 2.718, 6.476], ["Rh", -0.002, 0.919, 7.081], ["Rh", 1.899, 5.12, 7.657], ["Rh", -0.002, 3.309, 8.289], ["Rh", 1.899, 1.482, 8.872], ["Rh", -0.002, 5.709, 9.462], ["Rh", 1.899, 3.886, 9.998], ["Sn", -0.002, 2.187, 11.24], ["Rh", 1.899, 0.264, 11.252], ["Rh", 1.899, 3.867, 12.504], ["Rh", -0.002, 5.696, 13.039], ["Rh", 1.899, 1.465, 13.634], ["Rh", -0.002, 3.293, 14.212], ["Rh", 1.899, 5.1, 14.845], ["Rh", -0.002, 0.903, 15.421], ["Rh", 1.899, 2.699, 16.026], ["Rh", -0.002, 4.494, 16.633], ["Rh", 1.899, 0.303, 17.225], ["Rh", -0.002, 2.09, 17.835], ["Rh", 1.899, 3.901, 18.428], ["Rh", -0.002, 5.701, 19.028], ["Rh", 1.899, 1.5, 19.634], ["Rh", -0.002, 3.303, 20.234], ["Rh", 1.899, 5.105, 20.825]], "upper_crystal": {"fills_the_heights_above_A": 21.134, "vectors_A": [[3.8006, 0.0, 0.0], [0.0, 6.0093, 0.0], [-1.9003, 1.8028, 0.6009]], "atoms_A": [["Rh", -0.002, 2.106, 17.829]]}}, "run_times": ["r²SCAN relaxation between two leads, in our DFT code (54 atoms): 8 s on one H200.", "r²SCAN relaxation of a bicrystal and its third vector, in our DFT code (152 atoms): 29 s on one H100.", "r²SCAN relaxation of a bicrystal and its third vector, in our DFT code (152 atoms): 262 s on 32 vCPUs (Intel Xeon).", "r²SCAN relaxation between two leads, in our DFT code (216 atoms): 20 s on one H100.", "r²SCAN transmission in our DFT code, 3 runs (80 to 320 atoms): 40 to 306 s each on one H100.", "PBEsol transmission in our DFT code, 2 runs (80 to 320 atoms): 69 to 265 s each on one H100.", "LAK transmission in our DFT code, 3 runs (80 to 320 atoms): 40 to 241 s each on one H100.", "PBEsol transmission in our DFT code (80 atoms): 312 s on 32 vCPUs (AMD EPYC).", "r²SCAN relaxation of a bicrystal and its third vector, in our DFT code, 2 runs (38 atoms): 18 to 381 s each on 16 vCPUs (AMD EPYC, Intel Xeon).", "r²SCAN relaxation between two leads, in our DFT code (54 atoms): 43 s on 32 vCPUs (AMD EPYC)."]}